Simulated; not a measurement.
{"series": "2 H at the O vacancy of amorphous Al₂O₃ in a stack of amorphous Al₂O₃ on amorphous InGaZnO₄, by its depth at interface 2, amorphous InGaZnO₄ over amorphous Al₂O₃", "what_changes": "its depth, and with it the local bonds and strain, which differ from site to site", "about": "These values are gathered from the members' own records, and the series may have further members that aren't given here. A pair of members is compared in the methods that have both. The methods disagree on it if two put it in opposite orders, each by more than any stated margin, and it's otherwise too close to tell if one is within that margin. Signs are counted likewise. A percentage is null where the mean size is within the margin. Agreement between methods doesn't show that they're right.", "quantities": [{"quantity": "the binding energy against the free atoms or radicals, in eV, with the Fermi level at mid-gap in amorphous InGaZnO₄", "methods_and_checks": ["Plane-wave PAW DFT, with waves that fade out about a cutoff of 510 eV and end at 561, the one k-point (¼, ¼, ¼) and 0.01 eV of Gaussian smearing. The meta-GGA r²SCAN and the screened hybrid HSE06 each relaxed all the atoms, at a fixed lattice. The learned potential PET-MAD proposed the forms. Each defect is in its lowest held charge, and a group such as OH is whole unless a note says otherwise. A layer's band edges are calculated apart, in the same functional on a k-mesh, and lined up by the potential at its inner atoms. They are the bulk material's, and lack a thin layer's confinement, though a monolayer's are those of the lone sheet. A crystal's have r²SCAN's shift from spin–orbit coupling, which nothing else has, and a glass's lie in the tails of its bands. Against 10 measured activation energies of H₂'s reaction with dangling bonds and of the H's loss, with zero-point terms, HSE06 was 0.35 eV off on average (16% of their size). That missed our marks, but beat predicting no change between like cases. The others' mean misses were: HISS 0.36 eV (17%), r²SCAN 0.39 eV (18%). At the Si and Ge of a channel, its barriers counted from H₂ in the gas were on average 0.33 eV too low (21%), and its energies to free an H atom 0.48 eV too high (18%). Some of the measured barriers count from H₂ dissolved in the oxide, which could move that first error by 0.1 eV (6%) either way. Those are all in Si, SiGe, SiC or SiO₂, and no other material's, passivant's or step's energy was checked. r²SCAN's anharmonic X–H stretches were on average 2.6% from 12 measured ones, some of them on free surfaces. That failed our check, as it did no better between like cases than predicting no change. Against 10 measured levels of dangling bonds at Si and SiC under SiO₂, HSE06 was 0.58 eV off on average (28% of the gap). That failed our check, as it did no better between like cases than predicting no change. On Si its +1/0 levels were on average 0.31 eV too low (28%), and its 0/−1 levels 0.13 eV too high (12%). Against 46 measured levels of main-group defects in bulk crystals, placed in the middle of such stacks' channels, HSE06 gave a value for 43, and was 0.13 eV off on average (7% of the gap). That missed our marks, but beat predicting no change between like cases. Against 24 measured levels of transition metals placed likewise, HSE06 was 0.18 eV off on average (13% of the gap). That passed our check. Against 9 measured levels in insulators, which are less surely assigned, HSE06 gave a value for 7, and was 0.54 eV off on average (8% of the insulator's calculated gap), mostly too low. That missed our marks, but beat predicting no change between like cases. Against 36 measured valence offsets at insulators, HSE06 was 0.73 eV off on average (36% of their size), mostly too low. That missed our marks, but beat predicting no change between like cases. HSE06's isotropic hyperfine couplings were a median of 22% from 9 measured ones. That missed our marks, but beat predicting no change between like cases. For amorphous Al₂O₃ on amorphous InGaZnO₄, the HSE06 barrier for holes from amorphous InGaZnO₄ into amorphous Al₂O₃, as a mean over its interfaces, is 1.21 eV (127%) under one laboratory's measurement, and has the opposite sign, so which side's band edge is the higher is probably wrong here."], "members": [{"member": "at a depth of 0.4 Å (O214, which was bonded to two Al and two In)", "note": "At mid-gap HSE06 has the charge +2 when bare, and +4 with the passivant. Bare: In HSE06's charge +2 the atoms that have moved or rebonded reach nearly or right across the cell, so that form may need its own periodic images. In HSE06's charge +4 the passivant has left the vacancy's neighbours, and bonds only to O197 and O93. That charge's energies and levels are those of the open vacancy with the passivant beside it. Bare: In HSE06 these atoms have left their sites in the clean stack, by up to 1.7 Å: in charge +2, Zn46, Zn49, Al148 and Al177. The energies and levels of such a charge include that rearrangement. With the passivant: In HSE06 these atoms have left their sites in the clean stack, by up to 1.7 Å: in charge +4, Zn46, Al148 and Al177. The energies and levels of such a charge include that rearrangement. With the passivant: In charge +2 the atoms ended in different forms in HSE06 and r²SCAN, so part of their difference is one of structure.", "HSE06": 7.11, "HISS": 7.41, "r²SCAN": 6.49}, {"member": "at a depth of 1.4 Å (O194, which was bonded to three Al)", "note": "At mid-gap HSE06 has the charge +2 when bare, and +4 with the passivant. In HSE06's charge +4 the passivant has left the vacancy's neighbours, and bonds only to O222 and O256. That charge's energies and levels are those of the open vacancy with the passivant beside it. Bare: In r²SCAN charge +2 lies 1.83 eV lower, by its relaxation alone, once the defect has moved to a site nearby, which isn't counted here. With the passivant: In HSE06 these atoms have left their sites in the clean stack, by up to 1.6 Å: in charge +4, Zn46. The energies and levels of such a charge include that rearrangement. With the passivant: In charge +2 the atoms ended in different forms in HSE06 and r²SCAN, so part of their difference is one of structure. With the passivant: In HSE06 the far atoms' potential fits the model of charge +4 poorly, so its correction is less sure.", "HSE06": 6.84, "HISS": 7.15, "r²SCAN": 6.17}, {"member": "at a depth of 2.0 Å (O73, which was bonded to two Al)", "note": "At mid-gap HSE06 has the charge +2 when bare, and +4 with the passivant. Bare: In HSE06's charge +2 the atoms that have moved or rebonded reach nearly or right across the cell, so that form may need its own periodic images. In HSE06's charge +4 the passivant has left the vacancy's neighbours, and bonds only to O255 and O139. That charge's energies and levels are those of the open vacancy with the passivant beside it. With the passivant: In HSE06 these atoms have left their sites in the clean stack, by up to 1.7 Å: in charge +4, Zn46 and O111. The energies and levels of such a charge include that rearrangement. With the passivant: In HSE06's charge +4 the stack has rebonded well beyond the defect, and an atom over 5 Å away has moved by over 1 Å. Its energy and levels include that rearrangement. With the passivant: In HSE06 the far atoms' potential fits the model of charge +4 poorly, so its correction is less sure.", "HSE06": 6.82, "HISS": 7.17, "r²SCAN": 6.04}, {"member": "at a depth of 5.1 Å (O234, which was bonded to three Al)", "note": "At mid-gap HSE06 has the charge +2 when bare, and +4 with the passivant. In HSE06's charge +4 the passivant has left the vacancy's neighbours, and bonds only to O207 and O236. The stack's own O236 lies within 1.2 Å of the vacant site, so that charge's energies and levels aren't those of an open vacancy. Bare: In r²SCAN charge +2 lies 0.22 eV lower, by its relaxation alone, once the defect has moved to a site nearby, which isn't counted here. Bare: In HSE06's charge +2 the stack has rebonded well beyond the defect, and an atom over 5 Å away has moved by over 1 Å. Its energy and levels include that rearrangement. With the passivant: In HSE06 these atoms have left their sites in the clean stack, by up to 1.6 Å: in charge +4, O236. The energies and levels of such a charge include that rearrangement. With the passivant: In HSE06's charge +4 and +2 the stack has rebonded well beyond the defect, and an atom over 5 Å away has moved by over 1 Å. Its energy and levels include that rearrangement."}]}, {"quantity": "the energy that passivation takes up, in eV, with atoms exchanged with their elements and the Fermi level at mid-gap in amorphous InGaZnO₄", "methods_and_checks": ["Plane-wave PAW DFT, with waves that fade out about a cutoff of 510 eV and end at 561, the one k-point (¼, ¼, ¼) and 0.01 eV of Gaussian smearing. The meta-GGA r²SCAN and the screened hybrid HSE06 each relaxed all the atoms, at a fixed lattice. The learned potential PET-MAD proposed the forms. Each defect is in its lowest held charge, and a group such as OH is whole unless a note says otherwise. A layer's band edges are calculated apart, in the same functional on a k-mesh, and lined up by the potential at its inner atoms. They are the bulk material's, and lack a thin layer's confinement, though a monolayer's are those of the lone sheet. A crystal's have r²SCAN's shift from spin–orbit coupling, which nothing else has, and a glass's lie in the tails of its bands. Against 10 measured activation energies of H₂'s reaction with dangling bonds and of the H's loss, with zero-point terms, HSE06 was 0.35 eV off on average (16% of their size). That missed our marks, but beat predicting no change between like cases. The others' mean misses were: HISS 0.36 eV (17%), r²SCAN 0.39 eV (18%). At the Si and Ge of a channel, its barriers counted from H₂ in the gas were on average 0.33 eV too low (21%), and its energies to free an H atom 0.48 eV too high (18%). Some of the measured barriers count from H₂ dissolved in the oxide, which could move that first error by 0.1 eV (6%) either way. Those are all in Si, SiGe, SiC or SiO₂, and no other material's, passivant's or step's energy was checked. r²SCAN's anharmonic X–H stretches were on average 2.6% from 12 measured ones, some of them on free surfaces. That failed our check, as it did no better between like cases than predicting no change. Against 10 measured levels of dangling bonds at Si and SiC under SiO₂, HSE06 was 0.58 eV off on average (28% of the gap). That failed our check, as it did no better between like cases than predicting no change. On Si its +1/0 levels were on average 0.31 eV too low (28%), and its 0/−1 levels 0.13 eV too high (12%). Against 46 measured levels of main-group defects in bulk crystals, placed in the middle of such stacks' channels, HSE06 gave a value for 43, and was 0.13 eV off on average (7% of the gap). That missed our marks, but beat predicting no change between like cases. Against 24 measured levels of transition metals placed likewise, HSE06 was 0.18 eV off on average (13% of the gap). That passed our check. Against 9 measured levels in insulators, which are less surely assigned, HSE06 gave a value for 7, and was 0.54 eV off on average (8% of the insulator's calculated gap), mostly too low. That missed our marks, but beat predicting no change between like cases. Against 36 measured valence offsets at insulators, HSE06 was 0.73 eV off on average (36% of their size), mostly too low. That missed our marks, but beat predicting no change between like cases. HSE06's isotropic hyperfine couplings were a median of 22% from 9 measured ones. That missed our marks, but beat predicting no change between like cases. For amorphous Al₂O₃ on amorphous InGaZnO₄, the HSE06 barrier for holes from amorphous InGaZnO₄ into amorphous Al₂O₃, as a mean over its interfaces, is 1.21 eV (127%) under one laboratory's measurement, and has the opposite sign, so which side's band edge is the higher is probably wrong here."], "members": [{"member": "at a depth of 0.4 Å (O214, which was bonded to two Al and two In)", "note": "At mid-gap HSE06 has the charge +2 when bare, and +4 with the passivant. Bare: In HSE06's charge +2 the atoms that have moved or rebonded reach nearly or right across the cell, so that form may need its own periodic images. In HSE06's charge +4 the passivant has left the vacancy's neighbours, and bonds only to O197 and O93. That charge's energies and levels are those of the open vacancy with the passivant beside it. Bare: In HSE06 these atoms have left their sites in the clean stack, by up to 1.7 Å: in charge +2, Zn46, Zn49, Al148 and Al177. The energies and levels of such a charge include that rearrangement. With the passivant: In HSE06 these atoms have left their sites in the clean stack, by up to 1.7 Å: in charge +4, Zn46, Al148 and Al177. The energies and levels of such a charge include that rearrangement. With the passivant: In charge +2 the atoms ended in different forms in HSE06 and r²SCAN, so part of their difference is one of structure."}, {"member": "at a depth of 1.4 Å (O194, which was bonded to three Al)", "note": "At mid-gap HSE06 has the charge +2 when bare, and +4 with the passivant. In HSE06's charge +4 the passivant has left the vacancy's neighbours, and bonds only to O222 and O256. That charge's energies and levels are those of the open vacancy with the passivant beside it. Bare: In r²SCAN charge +2 lies 1.83 eV lower, by its relaxation alone, once the defect has moved to a site nearby, which isn't counted here. With the passivant: In HSE06 these atoms have left their sites in the clean stack, by up to 1.6 Å: in charge +4, Zn46. The energies and levels of such a charge include that rearrangement. With the passivant: In charge +2 the atoms ended in different forms in HSE06 and r²SCAN, so part of their difference is one of structure. With the passivant: In HSE06 the far atoms' potential fits the model of charge +4 poorly, so its correction is less sure.", "HSE06": -2.31, "HISS": -2.63, "r²SCAN": -1.5}, {"member": "at a depth of 2.0 Å (O73, which was bonded to two Al)", "note": "At mid-gap HSE06 has the charge +2 when bare, and +4 with the passivant. Bare: In HSE06's charge +2 the atoms that have moved or rebonded reach nearly or right across the cell, so that form may need its own periodic images. In HSE06's charge +4 the passivant has left the vacancy's neighbours, and bonds only to O255 and O139. That charge's energies and levels are those of the open vacancy with the passivant beside it. With the passivant: In HSE06 these atoms have left their sites in the clean stack, by up to 1.7 Å: in charge +4, Zn46 and O111. The energies and levels of such a charge include that rearrangement. With the passivant: In HSE06's charge +4 the stack has rebonded well beyond the defect, and an atom over 5 Å away has moved by over 1 Å. Its energy and levels include that rearrangement. With the passivant: In HSE06 the far atoms' potential fits the model of charge +4 poorly, so its correction is less sure.", "HSE06": -2.29, "HISS": -2.65, "r²SCAN": -1.37}, {"member": "at a depth of 5.1 Å (O234, which was bonded to three Al)", "note": "At mid-gap HSE06 has the charge +2 when bare, and +4 with the passivant. In HSE06's charge +4 the passivant has left the vacancy's neighbours, and bonds only to O207 and O236. The stack's own O236 lies within 1.2 Å of the vacant site, so that charge's energies and levels aren't those of an open vacancy. Bare: In r²SCAN charge +2 lies 0.22 eV lower, by its relaxation alone, once the defect has moved to a site nearby, which isn't counted here. Bare: In HSE06's charge +2 the stack has rebonded well beyond the defect, and an atom over 5 Å away has moved by over 1 Å. Its energy and levels include that rearrangement. With the passivant: In HSE06 these atoms have left their sites in the clean stack, by up to 1.6 Å: in charge +4, O236. The energies and levels of such a charge include that rearrangement. With the passivant: In HSE06's charge +4 and +2 the stack has rebonded well beyond the defect, and an atom over 5 Å away has moved by over 1 Å. Its energy and levels include that rearrangement."}]}, {"quantity": "the level +4/+2 with the passivant, in eV over the valence edge of amorphous InGaZnO₄", "methods_and_checks": ["Plane-wave PAW DFT, with waves that fade out about a cutoff of 510 eV and end at 561, the one k-point (¼, ¼, ¼) and 0.01 eV of Gaussian smearing. The meta-GGA r²SCAN and the screened hybrid HSE06 each relaxed all the atoms, at a fixed lattice. The learned potential PET-MAD proposed the forms. Each defect is in its lowest held charge, and a group such as OH is whole unless a note says otherwise. A layer's band edges are calculated apart, in the same functional on a k-mesh, and lined up by the potential at its inner atoms. They are the bulk material's, and lack a thin layer's confinement, though a monolayer's are those of the lone sheet. A crystal's have r²SCAN's shift from spin–orbit coupling, which nothing else has, and a glass's lie in the tails of its bands. Against 10 measured activation energies of H₂'s reaction with dangling bonds and of the H's loss, with zero-point terms, HSE06 was 0.35 eV off on average (16% of their size). That missed our marks, but beat predicting no change between like cases. The others' mean misses were: HISS 0.36 eV (17%), r²SCAN 0.39 eV (18%). At the Si and Ge of a channel, its barriers counted from H₂ in the gas were on average 0.33 eV too low (21%), and its energies to free an H atom 0.48 eV too high (18%). Some of the measured barriers count from H₂ dissolved in the oxide, which could move that first error by 0.1 eV (6%) either way. Those are all in Si, SiGe, SiC or SiO₂, and no other material's, passivant's or step's energy was checked. r²SCAN's anharmonic X–H stretches were on average 2.6% from 12 measured ones, some of them on free surfaces. That failed our check, as it did no better between like cases than predicting no change. Against 10 measured levels of dangling bonds at Si and SiC under SiO₂, HSE06 was 0.58 eV off on average (28% of the gap). That failed our check, as it did no better between like cases than predicting no change. On Si its +1/0 levels were on average 0.31 eV too low (28%), and its 0/−1 levels 0.13 eV too high (12%). Against 46 measured levels of main-group defects in bulk crystals, placed in the middle of such stacks' channels, HSE06 gave a value for 43, and was 0.13 eV off on average (7% of the gap). That missed our marks, but beat predicting no change between like cases. Against 24 measured levels of transition metals placed likewise, HSE06 was 0.18 eV off on average (13% of the gap). That passed our check. Against 9 measured levels in insulators, which are less surely assigned, HSE06 gave a value for 7, and was 0.54 eV off on average (8% of the insulator's calculated gap), mostly too low. That missed our marks, but beat predicting no change between like cases. Against 36 measured valence offsets at insulators, HSE06 was 0.73 eV off on average (36% of their size), mostly too low. That missed our marks, but beat predicting no change between like cases. HSE06's isotropic hyperfine couplings were a median of 22% from 9 measured ones. That missed our marks, but beat predicting no change between like cases. For amorphous Al₂O₃ on amorphous InGaZnO₄, the HSE06 barrier for holes from amorphous InGaZnO₄ into amorphous Al₂O₃, as a mean over its interfaces, is 1.21 eV (127%) under one laboratory's measurement, and has the opposite sign, so which side's band edge is the higher is probably wrong here."], "members": [{"member": "at a depth of 0.4 Å (O214, which was bonded to two Al and two In)", "note": "In HSE06's charge +4 the passivant has left the vacancy's neighbours, and bonds only to O197 and O93. That charge's energies and levels are those of the open vacancy with the passivant beside it. Bare: In HSE06 these atoms have left their sites in the clean stack, by up to 1.7 Å: in charge +2, Zn46, Zn49, Al148 and Al177. The energies and levels of such a charge include that rearrangement. With the passivant: In HSE06 these atoms have left their sites in the clean stack, by up to 1.7 Å: in charge +4, Zn46, Al148 and Al177. The energies and levels of such a charge include that rearrangement. With the passivant: In charge +2 the atoms ended in different forms in HSE06 and r²SCAN, so part of their difference is one of structure.", "HSE06": 2.29, "HISS": 2.8, "TASK": 1.42, "r²SCAN": 1.34}, {"member": "at a depth of 1.4 Å (O194, which was bonded to three Al)", "note": "In HSE06's charge +4 the passivant has left the vacancy's neighbours, and bonds only to O222 and O256. That charge's energies and levels are those of the open vacancy with the passivant beside it. Bare: In r²SCAN charge +2 lies 1.83 eV lower, by its relaxation alone, once the defect has moved to a site nearby, which isn't counted here. With the passivant: In HSE06 these atoms have left their sites in the clean stack, by up to 1.6 Å: in charge +4, Zn46. The energies and levels of such a charge include that rearrangement. With the passivant: In charge +2 the atoms ended in different forms in HSE06 and r²SCAN, so part of their difference is one of structure. With the passivant: In HSE06 the far atoms' potential fits the model of charge +4 poorly, so its correction is less sure.", "HSE06": 2.07, "TASK": 1.17, "r²SCAN": 1.14}, {"member": "at a depth of 2.0 Å (O73, which was bonded to two Al)", "note": "In HSE06's charge +4 the passivant has left the vacancy's neighbours, and bonds only to O255 and O139. That charge's energies and levels are those of the open vacancy with the passivant beside it. With the passivant: In HSE06 these atoms have left their sites in the clean stack, by up to 1.7 Å: in charge +4, Zn46 and O111. The energies and levels of such a charge include that rearrangement. With the passivant: In HSE06's charge +4 the stack has rebonded well beyond the defect, and an atom over 5 Å away has moved by over 1 Å. Its energy and levels include that rearrangement. With the passivant: In HSE06 the far atoms' potential fits the model of charge +4 poorly, so its correction is less sure.", "HSE06": 2.42, "HISS": 3.02, "TASK": 1.42, "r²SCAN": 1.41}, {"member": "at a depth of 5.1 Å (O234, which was bonded to three Al)", "note": "In HSE06's charge +4 the passivant has left the vacancy's neighbours, and bonds only to O207 and O236. The stack's own O236 lies within 1.2 Å of the vacant site, so that charge's energies and levels aren't those of an open vacancy. Bare: In r²SCAN charge +2 lies 0.22 eV lower, by its relaxation alone, once the defect has moved to a site nearby, which isn't counted here. Bare: In HSE06's charge +2 the stack has rebonded well beyond the defect, and an atom over 5 Å away has moved by over 1 Å. Its energy and levels include that rearrangement. With the passivant: In HSE06 these atoms have left their sites in the clean stack, by up to 1.6 Å: in charge +4, O236. The energies and levels of such a charge include that rearrangement. With the passivant: In HSE06's charge +4 and +2 the stack has rebonded well beyond the defect, and an atom over 5 Å away has moved by over 1 Å. Its energy and levels include that rearrangement."}]}, {"quantity": "the level +2/0 with the passivant, in eV over the valence edge of amorphous InGaZnO₄", "methods_and_checks": ["Plane-wave PAW DFT, with waves that fade out about a cutoff of 510 eV and end at 561, the one k-point (¼, ¼, ¼) and 0.01 eV of Gaussian smearing. The meta-GGA r²SCAN and the screened hybrid HSE06 each relaxed all the atoms, at a fixed lattice. The learned potential PET-MAD proposed the forms. Each defect is in its lowest held charge, and a group such as OH is whole unless a note says otherwise. A layer's band edges are calculated apart, in the same functional on a k-mesh, and lined up by the potential at its inner atoms. They are the bulk material's, and lack a thin layer's confinement, though a monolayer's are those of the lone sheet. A crystal's have r²SCAN's shift from spin–orbit coupling, which nothing else has, and a glass's lie in the tails of its bands. Against 10 measured activation energies of H₂'s reaction with dangling bonds and of the H's loss, with zero-point terms, HSE06 was 0.35 eV off on average (16% of their size). That missed our marks, but beat predicting no change between like cases. The others' mean misses were: HISS 0.36 eV (17%), r²SCAN 0.39 eV (18%). At the Si and Ge of a channel, its barriers counted from H₂ in the gas were on average 0.33 eV too low (21%), and its energies to free an H atom 0.48 eV too high (18%). Some of the measured barriers count from H₂ dissolved in the oxide, which could move that first error by 0.1 eV (6%) either way. Those are all in Si, SiGe, SiC or SiO₂, and no other material's, passivant's or step's energy was checked. r²SCAN's anharmonic X–H stretches were on average 2.6% from 12 measured ones, some of them on free surfaces. That failed our check, as it did no better between like cases than predicting no change. Against 10 measured levels of dangling bonds at Si and SiC under SiO₂, HSE06 was 0.58 eV off on average (28% of the gap). That failed our check, as it did no better between like cases than predicting no change. On Si its +1/0 levels were on average 0.31 eV too low (28%), and its 0/−1 levels 0.13 eV too high (12%). Against 46 measured levels of main-group defects in bulk crystals, placed in the middle of such stacks' channels, HSE06 gave a value for 43, and was 0.13 eV off on average (7% of the gap). That missed our marks, but beat predicting no change between like cases. Against 24 measured levels of transition metals placed likewise, HSE06 was 0.18 eV off on average (13% of the gap). That passed our check. Against 9 measured levels in insulators, which are less surely assigned, HSE06 gave a value for 7, and was 0.54 eV off on average (8% of the insulator's calculated gap), mostly too low. That missed our marks, but beat predicting no change between like cases. Against 36 measured valence offsets at insulators, HSE06 was 0.73 eV off on average (36% of their size), mostly too low. That missed our marks, but beat predicting no change between like cases. HSE06's isotropic hyperfine couplings were a median of 22% from 9 measured ones. That missed our marks, but beat predicting no change between like cases. For amorphous Al₂O₃ on amorphous InGaZnO₄, the HSE06 barrier for holes from amorphous InGaZnO₄ into amorphous Al₂O₃, as a mean over its interfaces, is 1.21 eV (127%) under one laboratory's measurement, and has the opposite sign, so which side's band edge is the higher is probably wrong here."], "members": [{"member": "at a depth of 0.4 Å (O214, which was bonded to two Al and two In)", "note": "In HSE06's charge +4 the passivant has left the vacancy's neighbours, and bonds only to O197 and O93. That charge's energies and levels are those of the open vacancy with the passivant beside it. Bare: In HSE06 these atoms have left their sites in the clean stack, by up to 1.7 Å: in charge +2, Zn46, Zn49, Al148 and Al177. The energies and levels of such a charge include that rearrangement. With the passivant: In HSE06 these atoms have left their sites in the clean stack, by up to 1.7 Å: in charge +4, Zn46, Al148 and Al177. The energies and levels of such a charge include that rearrangement. With the passivant: In charge +2 the atoms ended in different forms in HSE06 and r²SCAN, so part of their difference is one of structure.", "HSE06": 3.59, "HISS": 4.26, "r²SCAN": 2.62}, {"member": "at a depth of 1.4 Å (O194, which was bonded to three Al)", "note": "In HSE06's charge +4 the passivant has left the vacancy's neighbours, and bonds only to O222 and O256. That charge's energies and levels are those of the open vacancy with the passivant beside it. Bare: In r²SCAN charge +2 lies 1.83 eV lower, by its relaxation alone, once the defect has moved to a site nearby, which isn't counted here. With the passivant: In HSE06 these atoms have left their sites in the clean stack, by up to 1.6 Å: in charge +4, Zn46. The energies and levels of such a charge include that rearrangement. With the passivant: In charge +2 the atoms ended in different forms in HSE06 and r²SCAN, so part of their difference is one of structure. With the passivant: In HSE06 the far atoms' potential fits the model of charge +4 poorly, so its correction is less sure.", "HSE06": 3.75, "HISS": 4.41, "TASK": 2.63, "r²SCAN": 2.73}]}]}